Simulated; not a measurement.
{"formula": "Sc2IrGa", "space_group": "P4/mmm", "property": "Bader charges", "method": {"name": "r²SCAN, with Bader's analysis of the density", "program": "our DFT code", "known_error": "In our tests on over 100 crystals, our DFT code's and VASP's mean charges of an element differed by 0.01 e in the median, and by about 0.3 e at most, in perchlorates, where our DFT code's match a calculation with all the electrons."}, "notes": ["A Bader charge is not an oxidation state: in a salt it's usually smaller, and in an alloy it also counts how the atoms share the space.", "Our own script averages the atoms' charges, and gives any maximum of the density on a bond between two like atoms of a non-metal or metalloid to those atoms.", "Electrons between the atoms, as in an electride, count as an atom's unless the density has a maximum there.", "The values leave out spin–orbit coupling."], "caution": "The crystal's structure or ground state is in some doubt; see the notes after the results.", "values": {"mean_charges_e": {"Sc": 1.55, "Ir": -1.93, "Ga": -1.17}, "mean_basin_volumes_Å3": {"Sc": 10.6, "Ir": 26.0, "Ga": 23.3}}, "structure": {"cell": {"a": 3.264, "c": 6.613}, "sites": [["Sc", "2g", 0, 0, 0.2389], ["Ir", "1c", 0.5, 0.5, 0], ["Ga", "1d", 0.5, 0.5, 0.5]], "relaxed_in": "r²SCAN", "starting_structure": "a calculated one from the Open Quantum Materials Database"}, "ground_state": {"method": "r²SCAN", "program": "our DFT code", "energy_above_hull_meV_per_atom": 15, "magnetic_order": "none"}, "notes_on_the_results": {"notes": ["The remaining notes are on the crystal's structure and ground state.", "Learned potentials relaxed some other structures of this formula and put them higher, and DFT didn't calculate them, so one may still be lower."]}, "run_times": {"this_property": ["Our DFT code, r²SCAN single point with Bader charges (4 atoms, 2,800 k-points): 17 s on 4 vCPUs (AMD EPYC)."]}}